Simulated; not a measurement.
{"formula": "NbRh3", "space_group": "Pm-3m", "property": "relaxed structure and ground state", "method": {"name": "MS2", "program": "VASP 6.6.1", "in_general": "The crystal is relaxed with density functional theory in VASP, a plane-wave PAW code, using MS2, a meta-GGA functional, with spin. DFT starts from a learned potential's guess (PET-MAD or PET-OMat) where that lies near the starting structure, and from the starting structure too where the guess goes far. A few collinear magnetic orders are tried wherever a moment survives, and the relaxation keeps the starting symmetry unless such an order lowers it. All this is at 0 K, for perfectly ordered crystals, without zero-point energy, spin–orbit coupling, a Hubbard U or long-range dispersion forces. VASP gives the energies, forces and stresses, and our own optimiser moves the atoms and the cell, with the stress corrected for the finite cutoff. In our tests, runs on one structure settled in states up to 0.17 eV per atom apart, and volumes were up to 8% too small."}, "values": {"volume_Å3_per_atom": 14.3, "density_g_per_cm3": 11.66, "formation_energy_eV_per_atom": -0.567, "band_gap_eV": 0.0, "magnetic_order": "none"}, "structure": {"cell": {"a": 3.853}, "sites": [["Nb", "1a", 0, 0, 0], ["Rh", "3c", 0, 0.5, 0.5]], "relaxed_in": "MS2", "starting_structure": "a measured one from the Crystallography Open Database", "before_relaxation": {"space_group": "Pm-3m", "cell": {"a": 3.857}, "sites": [["Nb", "1a", 0, 0, 0], ["Rh", "3c", 0, 0.5, 0.5]]}}, "measured": ["Measured at an unlisted temperature: a = 3.857 Å (Transactions of the Metallurgical Society of AIME 230, 1250, 1964; COD 1539040). The relaxed volume is 0.3% smaller."], "notes_on_the_results": {"notes": ["Relaxed NbRh₃: space group Pm-3m, 4 atoms in the primitive cell, 14.30 Å³ per atom, 11.66 g/cm³", "Neighbours: Nb has 12 Rh at 2.72 Å [cuboctahedron]. Rh has 4 Nb at 2.72 Å and 8 Rh at 2.72 Å [cuboctahedron]. The shortest Nb–Nb distance is 3.85 Å.", "Formation energy: −0.567 eV per atom, from bcc Nb (space group Im-3m) and fcc Rh (space group Fm-3m).", "Magnetism: no moments. No lower state came from starting with parallel spins.", "Band gap (MS2): none, so it is a metal. The density of states at the Fermi level, averaged over about 0.1 eV, is 0.44 per eV per atom."]}, "run_times": {"this_calculation": ["VASP, MS2 single point, 3 runs (4 atoms, light settings): from 28 s (5×5×5 k-mesh, spin-polarised) to 77 s (500 k-points, spin-polarised) on 4 vCPUs, summing to 2.4 min.", "The learned potential PET-OMat, finite-difference Hessian to precondition DFT's relaxation, 2 runs (4 atoms): 7 to 10 s each on 4 vCPUs (AMD EPYC).", "VASP, MS2 relaxation (4 atoms, 500 k-points, 3 steps): 2.0 min on 4 vCPUs (AMD EPYC).", "VASP, MS2 relaxation (4 atoms, 2,048 k-points, 3 steps): 99 s on 16 vCPUs (Intel Xeon).", "VASP, MS2 single point with band energies (4 atoms, 686 k-points, bands at 85 k-points): 1.9 min on 4 vCPUs (AMD EPYC).", "Together these used 53 vCPU-minutes."]}}